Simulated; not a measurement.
{"formula": "Cs3NbPo4", "space_group": "I-43m", "property": "Bader charges", "method": {"name": "r²SCAN+rVV10, with Bader's analysis of the density", "program": "our DFT code", "known_error": "In our tests on over 100 crystals, our DFT code's and VASP's mean charges of an element differed by 0.01 e in the median, and by about 0.3 e at most, in perchlorates, where our DFT code's match a calculation with all the electrons."}, "notes": ["A Bader charge is not an oxidation state: in a salt it's usually smaller, and in an alloy it also counts how the atoms share the space.", "Our own script averages the atoms' charges, and gives any maximum of the density on a bond between two like atoms of a non-metal or metalloid to those atoms.", "The values leave out spin–orbit coupling.", "The remaining notes are on the crystal's structure and ground state.", "Nearly all the compounds of Po from which the hull is built are copies of like elements' compounds, so a missing competing phase is likelier than usual.", "Without spin–orbit coupling, the gap in r²SCAN+rVV10 of a compound of Pb, Bi or Po can be far wider than the real one, as it is in PbTe and Bi₂Te₃.", "With spin–orbit coupling a gap in r²SCAN+rVV10 is usually too narrow, so it needn't be nearer the real one than the gap without."], "values": {"mean_charges_e": {"Cs": 0.75, "Nb": 1.25, "Po": -0.87}, "mean_basin_volumes_Å3": {"Cs": 42.4, "Nb": 20.3, "Po": 61.1}}, "structure": {"cell": {"a": 9.22}, "sites": [["Cs", "6b", 0, 0.5, 0.5], ["Nb", "2a", 0, 0, 0], ["Po", "8c", 0.1699, 0.1699, 0.1699]], "relaxed_in": "r²SCAN+rVV10", "starting_structure": "a guess, made by putting other elements into another crystal's structure, with its cell estimated from like compounds, by learned potentials and a fit to DFT's volumes"}, "ground_state": {"method": "r²SCAN+rVV10", "program": "our DFT code", "energy_above_hull_meV_per_atom": 34, "magnetic_order": "none"}, "run_times": {"this_property": ["Our DFT code, r²SCAN+rVV10 single point with Bader charges (8 atoms, 5×5×5 k-mesh): 50 s on 4 vCPUs (Intel Xeon)."]}}